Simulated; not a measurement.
{"formula": "GaAlTe2", "space_group": "P-6m2", "property": "phonon spectrum", "method": {"name": "harmonic phonons by finite displacements in r²SCAN+rVV10", "program": "The DFT code for the forces and phonopy 4.13 for the interpolation, with our own scripts for the force constants and sums", "known_error": "In our tests of r²SCAN on insulators without moments, the highest optical frequency at Γ, without any longitudinal shift, was typically 1.3% from the measured one (91 crystals) and the entropy at 298 K 1.2% (62), with nine in ten within about 6 and 4%, but one soft polar mode was 30% too low."}, "notes": ["The force constants are from frozen waves at 4 distinct wavevectors, on a superlattice that is at least 8 Å across.", "The LO–TO splitting is from Born charges and ε∞ found by perturbation theory with r²SCAN.", "The sums over the modes are given whether or not the crystal survives to each temperature, and leave out anharmonicity and thermal expansion.", "An instability between the calculated wavevectors could be missed, as could a weak one to a uniform strain.", "The Debye temperature is that of a Debye spectrum with the same mean frequency, and can lie far from the usual one, which rests on the sound waves.", "The dispersion's lines are in the reciprocal axes of the conventional cell, and run from Γ up to the wave that doubles the primitive cell. A point with * is interpolated, which is least sure for the lowest branches, and can make a real mode imaginary. At ζ = 0 the longitudinal modes have their shift for that direction. On a superlattice under 10 Å across, a low mode with * can be off by half or more, as one was in our test of HfVGe.", "The values leave out spin–orbit coupling.", "The remaining notes are on the crystal's structure and ground state.", "Without spin–orbit coupling, a narrow gap in r²SCAN+rVV10 of a compound of Sb, Te, Hg or Tl can be too wide as well as too narrow."], "caution": "Some of these results are doubtful; see the notes after them.", "structure": {"cell": {"a": 4.076, "c": 17.142}, "sites": [["Ga", "2g", 0, 0, 0.0708], ["Al", "2h", "1/3", "2/3", 0.4253], ["Te", "2g", 0, 0, 0.3513], ["Te", "2i", "2/3", "1/3", 0.144]], "relaxed_in": "r²SCAN+rVV10", "starting_structure": "a calculated one, made by putting other elements into a structure from the Materials Project or the Crystallography Open Database and relaxing it with the learned potential PET-OMat"}, "values": {"has_imaginary_modes": false, "highest_frequency_cm-1": 438, "optical_frequencies_at_gamma_cm-1": [18, 18, 32, 46, 46, 50, 50, 97, 102, 175, 175, 181, 181, 199, 262, 262, 264, 264, 281, 287, 438], "frequencies_at_zone_boundary_cm-1": {"A": [12, 12, 13, 13, 20, 23, 47, 47, 49, 49, 99, 101, 175, 175, 181, 181, 200, 262, 262, 264, 264, 285, 287, 438], "M": [49, 53, 56, 57, 61, 70, 74, 78, 96, 100, 126, 129, 169, 170, 176, 195, 200, 227, 253, 255, 279, 294, 318, 421], "L": [49, 53, 55, 57, 61, 71, 74, 78, 96, 99, 126, 129, 169, 170, 176, 195, 200, 227, 253, 255, 279, 294, 318, 421]}, "dispersion_cm-1": {"(ζ, 0, 0)": {"ζ = 0": [0, 0, 0, 18, 18, 32, 46, 46, 50, 50, 97, 102, 175, 175, 181, 190, 199, 262, 264, 264, 279, 281, 287, 438], "ζ = 1/8*": [17, 19, 27, 34, 40, 45, 50, 54, 63, 68, 97, 101, 174, 180, 180, 193, 196, 261, 262, 269, 278, 284, 286, 435], "ζ = 1/4*": [35, 35, 42, 43, 58, 59, 65, 65, 87, 94, 103, 106, 172, 178, 178, 193, 199, 252, 257, 259, 283, 291, 295, 429], "ζ = 3/8*": [45, 52, 53, 56, 61, 61, 67, 75, 97, 104, 118, 122, 170, 171, 177, 197, 198, 234, 254, 256, 280, 293, 312, 423], "ζ = 1/2": [49, 53, 56, 57, 61, 70, 74, 78, 96, 100, 126, 129, 169, 170, 176, 195, 200, 227, 253, 255, 279, 294, 318, 421]}, "(ζ, ζ, 0)": {"ζ = 0": [0, 0, 0, 18, 18, 32, 46, 46, 50, 50, 97, 102, 175, 175, 181, 190, 199, 262, 264, 264, 279, 281, 287, 438], "ζ = 1/6*": [39, 46, 49, 53, 58, 61, 70, 77, 87, 94, 105, 108, 171, 180, 181, 190, 198, 243, 259, 267, 282, 290, 295, 427], "ζ = 1/4*": [37, 43, 50, 61, 75, 83, 85, 91, 96, 102, 115, 119, 168, 178, 182, 190, 192, 229, 263, 272, 279, 286, 300, 421], "ζ = 1/3*": [25, 32, 51, 68, 82, 84, 88, 97, 108, 113, 115, 118, 167, 182, 183, 186, 187, 227, 273, 276, 278, 286, 288, 419], "ζ = 1/2": [49, 53, 56, 57, 61, 70, 74, 78, 96, 100, 126, 129, 169, 170, 176, 195, 200, 227, 253, 255, 279, 294, 318, 421]}, "(0, 0, ζ)": {"ζ = 0": [0, 0, 0, 18, 18, 32, 46, 46, 50, 50, 97, 102, 175, 175, 181, 181, 200, 262, 262, 264, 264, 285, 287, 438], "ζ = 1/8*": [3, 3, 6, 18, 18, 31, 46, 46, 49, 49, 97, 102, 175, 175, 181, 181, 200, 262, 262, 264, 264, 285, 287, 438], "ζ = 1/4*": [7, 7, 12, 16, 16, 29, 46, 46, 49, 49, 98, 102, 175, 175, 181, 181, 200, 262, 262, 264, 264, 285, 287, 438], "ζ = 3/8*": [9, 9, 15, 15, 17, 26, 47, 47, 49, 49, 99, 101, 175, 175, 181, 181, 200, 262, 262, 264, 264, 285, 287, 438], "ζ = 1/2": [12, 12, 13, 13, 20, 23, 47, 47, 49, 49, 99, 101, 175, 175, 181, 181, 200, 262, 262, 264, 264, 285, 287, 438]}}, "density_of_states": {"bin_width_cm-1": 25, "percent_of_modes": [1, 11, 16, 11, 9, 1, 6, 15, 0, 3, 9, 10, 2, 0, 0, 0, 3, 2]}, "mean_frequency_cm-1": 160, "mean_frequency_by_element_cm-1": {"Ga": 162, "Al": 271, "Te": 103}, "debye_temperature_of_the_mean_frequency_K": 307, "widest_gap_cm-1": 101, "branch_groups": [{"branches": 12, "range_cm-1": [0, 129], "kinetic_energy_percent": {"Te": 79, "Ga": 15}}, {"branches": 5, "range_cm-1": [167, 200], "kinetic_energy_percent": {"Ga": 65, "Te": 35}}, {"branches": 6, "range_cm-1": [227, 318], "kinetic_energy_percent": {"Al": 71, "Ga": 16, "Te": 13}}, {"branches": 1, "range_cm-1": [419, 438], "kinetic_energy_percent": {"Al": 98}}], "zero_point_energy_meV_per_atom": 29.7, "vibrational_free_energy_meV_per_atom": {"50 K": 28, "100 K": 23, "200 K": -1, "298 K": -36, "600 K": -184, "1000 K": -441}, "vibrational_entropy_J_per_K_mol_atoms": {"50 K": 6.8, "100 K": 15.8, "200 K": 29.2, "298 K": 38.2, "600 K": 55.0, "1000 K": 67.6}, "isochoric_heat_capacity_J_per_K_mol_atoms": {"50 K": 9.7, "100 K": 16.4, "200 K": 21.7, "298 K": 23.3, "600 K": 24.5, "1000 K": 24.8}, "isochoric_specific_heat_at_298_K_J_per_g_K": 0.265, "mean_on_site_force_constant_N_per_m": {"Ga": 132, "Al": 132, "Te": 111}, "rms_displacement_along_one_axis_at_298_K_Å": {"Ga": 0.127, "Al": 0.13, "Te": 0.125}, "rms_displacement_along_one_axis_at_0_K_Å": {"Ga": 0.047, "Al": 0.057, "Te": 0.043}, "rms_displacement_by_axis_at_298_K_Å": {"Ga": {"c": 0.132, "perpendicular to c": 0.125}, "Al": {"c": 0.131, "perpendicular to c": 0.129}, "Te": {"c": 0.142, "perpendicular to c": 0.115}}}, "ground_state": {"method": "r²SCAN+rVV10", "program": "dft", "energy_above_hull_meV_per_atom": 14, "magnetic_order": "none"}, "notes_on_the_results": {"notes": ["The optical frequencies at Γ are without the shift of the longitudinal modes, which takes none above the highest.", "The zone's boundary is listed only where a wave doubles the cell. The softest mode there has 65% of its kinetic energy on Te and 35% on Ga, and moves the atoms mostly perpendicular to c.", "The displacements are rough, since they rest on long waves that slide layers, chains or molecules past one another.", "The remaining notes are on the crystal's structure and ground state.", "The crystal lies 14 meV per atom above another structure of this formula, one from our own calculations in space group Cm."]}, "run_times": {"this_property": ["r²SCAN+rVV10 single point (8 atoms, 400 k-points): 21 s on 4 vCPUs (AMD EPYC).", "r²SCAN+rVV10 single point, 28 runs: from 18 s (8 atoms, 400 k-points) to 55 s (16 atoms, 200 k-points) on 16 vCPUs (AMD EPYC), summing to 17 min.", "r²SCAN DFPT permittivity and Born charges with their ground state (8 atoms, 128 k-points, 363-point k-mesh for the density and further k-points of its own for the field's response): 68 s on 4 vCPUs (Intel Xeon 6975P-C).", "phonopy, phonon spectrum and thermal properties from given force constants (8 atoms): 2 s on 4 vCPUs (AMD EPYC).", "phonopy, phonon density of states from given force constants (8 atoms): 1 s on 4 vCPUs (AMD EPYC).", "phonopy, phonon dispersion from given force constants (8 atoms): 2 s on 4 vCPUs (AMD EPYC).", "Together these used 4.7 vCPU-hours."]}}